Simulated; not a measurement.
{"series": "Co on Si's site in 3C-SiC, at each charge, as a scatterer of heat", "what_changes": "the charge", "about": "These values are gathered from the members' own records, and the series may have further members that aren't given here. A pair of members is compared in the methods that have both. The methods disagree on it if two put it in opposite orders, each by more than any stated margin, and it's otherwise too close to tell if one is within that margin. Signs are counted likewise. A percentage is null where the mean size is within the margin. Agreement between methods doesn't show that they're right.", "quantities": [{"quantity": "the thermal resistivity that 1e20 defects per cm³ add at 300 K, in m K/kW", "methods_and_checks": ["Each value is from VASP's force constants in that method, our T-matrix for one defect, and phono3py's Boltzmann equation, with our own sum over the three lowest branches. HSE06 and PBEsol take part of their force constants from r²SCAN, so the three aren't independent. Scattering by free carriers is left out, and for dopants that give them the measured added resistivity is typically four times r²SCAN's. For other impurities r²SCAN's is typically off by a factor of 1.6, either way. Both missed our pass mark of 1.5. Defects nearly always lower the conductivity, so the tally of signs says little here."], "members": [{"member": "a charge of +1", "r²SCAN": 1.91, "HSE06": 1.85, "PBEsol": 2.12}, {"member": "a charge of 0", "note": "It's rough in every method, for a reason that its own record gives.", "r²SCAN": 9.96, "HSE06": 9.2, "PBEsol": 10.8}], "agreement": {"all methods": {"on_each_member's_sign": {"agree": 2, "disagree": 0}, "on_each_pair's_order": {"agree": 1, "disagree": 0}}, "HSE06 against r²SCAN": {"on_each_member's_sign": {"agree": 2, "disagree": 0}, "on_each_pair's_order": {"agree": 1, "disagree": 0}, "mean_difference": -0.41, "mean_absolute_difference_as_percent_of_the_mean_size": 6.9, "mean_absolute_difference_in_changes_between_members_as_percent_of_their_mean_size": 8.7}, "PBEsol against r²SCAN": {"on_each_member's_sign": {"agree": 2, "disagree": 0}, "on_each_pair's_order": {"agree": 1, "disagree": 0}, "mean_difference": 0.525, "mean_absolute_difference_as_percent_of_the_mean_size": 8.8, "mean_absolute_difference_in_changes_between_members_as_percent_of_their_mean_size": 7.8}}}, {"quantity": "the fall in the conductivity, as a mean over directions, at 300 K with 1e20 defects per cm³, in per cent", "methods_and_checks": ["Each value is from VASP's force constants in that method, our T-matrix for one defect, and phono3py's Boltzmann equation, with our own sum over the three lowest branches. HSE06 and PBEsol take part of their force constants from r²SCAN, so the three aren't independent. Scattering by free carriers is left out, and for dopants that give them the measured added resistivity is typically four times r²SCAN's. For other impurities r²SCAN's is typically off by a factor of 1.6, either way. Both missed our pass mark of 1.5. Defects nearly always lower the conductivity, so the tally of signs says little here."], "members": [{"member": "a charge of +1", "r²SCAN": 47.7, "HSE06": 48.9, "PBEsol": 49.6}, {"member": "a charge of 0", "note": "It's rough in every method, for a reason that its own record gives.", "r²SCAN": 82.6, "HSE06": 82.6, "PBEsol": 83.3}], "agreement": {"margin": 1.0, "all methods": {"on_each_member's_sign": {"agree": 2, "disagree": 0}, "on_each_pair's_order": {"agree": 1, "disagree": 0}}, "HSE06 against r²SCAN": {"on_each_member's_sign": {"agree": 2, "disagree": 0}, "on_each_pair's_order": {"agree": 1, "disagree": 0}, "mean_difference": 0.6, "mean_absolute_difference_as_percent_of_the_mean_size": 0.9, "mean_absolute_difference_in_changes_between_members_as_percent_of_their_mean_size": 3.4}, "PBEsol against r²SCAN": {"on_each_member's_sign": {"agree": 2, "disagree": 0}, "on_each_pair's_order": {"agree": 1, "disagree": 0}, "mean_difference": 1.3, "mean_absolute_difference_as_percent_of_the_mean_size": 2.0, "mean_absolute_difference_in_changes_between_members_as_percent_of_their_mean_size": 3.4}}}, {"quantity": "the guest's mean stiffness against being moved alone, as a change in per cent from that of the atom that it replaces", "methods_and_checks": ["Each value is from VASP's force constants in that method, our T-matrix for one defect, and phono3py's Boltzmann equation, with our own sum over the three lowest branches. HSE06 and PBEsol take part of their force constants from r²SCAN, so the three aren't independent. Scattering by free carriers is left out, and for dopants that give them the measured added resistivity is typically four times r²SCAN's. For other impurities r²SCAN's is typically off by a factor of 1.6, either way. Both missed our pass mark of 1.5."], "members": [{"member": "a charge of +1", "r²SCAN": -18.0, "HSE06": -16.0, "PBEsol": -18.0}, {"member": "a charge of 0", "note": "It's rough in every method, for a reason that its own record gives.", "r²SCAN": -30.0, "HSE06": -34.0, "PBEsol": -30.0}], "agreement": {"margin": 2.0, "all methods": {"on_each_member's_sign": {"agree": 2, "disagree": 0}, "on_each_pair's_order": {"agree": 1, "disagree": 0}}, "HSE06 against r²SCAN": {"on_each_member's_sign": {"agree": 2, "disagree": 0}, "on_each_pair's_order": {"agree": 1, "disagree": 0}, "mean_difference": -1.0, "mean_absolute_difference_as_percent_of_the_mean_size": 12.5, "mean_absolute_difference_in_changes_between_members_as_percent_of_their_mean_size": 50.0}, "PBEsol against r²SCAN": {"on_each_member's_sign": {"agree": 2, "disagree": 0}, "on_each_pair's_order": {"agree": 1, "disagree": 0}, "mean_difference": 0.0, "mean_absolute_difference_as_percent_of_the_mean_size": 0.0, "mean_absolute_difference_in_changes_between_members_as_percent_of_their_mean_size": 0.0}}}]}